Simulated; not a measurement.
{"formula": "NiTeF2", "space_group": "R-3m", "property": "optical response and colour of a metal", "method": {"name": "r²SCAN+U+rVV10 (U = 2.4 eV on Ni)", "program": "dft", "known_error": "In our tests on 21 metals, its reflectance near 633 nm missed the measured one by 4 percentage points in the median, but by 19 to 28 in copper, TiN and AuAl₂, and in an earlier test by 38 in VN."}, "notes": ["The spectrum is that of independent particles, without local fields or spin–orbit coupling. The free electrons' damping isn't calculated, but taken as 0.1 eV. The transitions between bands are smeared by 0.1 eV, and their lifetimes, which would smooth peaks and dips, are left out.", "A reflectance is a flat surface's at normal incidence, and the colour is that of its mirror reflection in daylight. They and ε are means over polarisations. The film is free-standing and has that mean ε, and the sunlight is AM1.5G. The sphere is far smaller than the wavelength, and a value for a range is a mean over photon energy. The dip is the lowest clear local minimum from 390 to 750 nm, and its place is only rough.", "These are the figures of the magnetic order that is given, and can change much with that order. The plasma energy and colour can be far off if the moments are false. Local fields would change ε most for light polarised perpendicular to its layers.", "The lowest plasmon is taken as the first energy at which ε₁ rises through zero with an ε₂ under 2, or under 5 if that zero is sharp. The strongest peak of energy loss can lie far higher.", "The remaining notes are on the crystal's structure and ground state.", "r²SCAN+U+rVV10 can choose the wrong magnetic order, or give one to a crystal that really has none."], "caution": "The crystal's structure or ground state is in some doubt; see the notes after the results.", "values": {"unscreened_plasma_energy_of_free_electrons_eV": 6.51, "least_unscreened_plasma_energy_over_polarisations_eV": 0.03, "polarisation_of_plasmon_and_onset": "across c", "lowest_plasmon_eV": 4.77, "interband_onset_eV": 2.07, "width_of_clear_window_above_plasmon_eV": 0.45, "reflectance_percent": {"450 nm": 53, "550 nm": 33, "633 nm": 65, "650 nm": 66}, "permittivity_at_633_nm": {"ε1": -4.7, "ε2": 0.69}, "dip_in_reflectance": {"wavelength_nm": 570, "reflectance_percent": 27}, "interband_ε2": {"0.5 eV": 0.0, "0.75 eV": 0.0, "1 eV": 0.0, "1.25 eV": 0.0, "1.5 eV": 0.02, "2 eV": 0.2, "3 eV": 1.8, "5 eV": 0.27}, "plasmonic_quality_−ε1/ε2_at_633_nm": 6.7, "colour_CIELAB": {"L*": 71, "a*": 19, "b*": -12, "C*": 22}, "sunlight_absorbed_by_an_opaque_piece_percent": 40, "daylight_through_a_10_nm_film_percent": 62, "width_of_hyperbolic_range_eV": 2.15, "absorption_of_a_small_sphere_in_water_um2_per_um3": {"400 to 700 nm": 21, "700 to 1350 nm": 0.57}, "mean_interband_ε2_from_800_to_2500_nm": 0.0}, "structure": {"cell": {"a": 3.098, "c": 26.896}, "sites": [["Ni", "3a", 0, 0, 0], ["Te", "3b", 0, 0, 0.5], ["F", "6c", 0, 0, 0.3687]], "relaxed_in": "r²SCAN+U+rVV10 (U = 2.4 eV on Ni)", "starting_structure": "a calculated one from the Alexandria database"}, "ground_state": {"method": "r²SCAN+U+rVV10", "program": "dft", "energy_above_hull_meV_per_atom": 240, "magnetic_order": "ferromagnetic", "kind_of_order_is_decided_in_this_method": false}, "notes_on_the_results": {"notes": ["The free electrons' plasma energy is 6.51 eV (8.0 across c and 0.0 along c). The plasmon is given for light polarised across c, where the crystal conducts best. With the transitions between bands, the lowest plasmon lies at 4.77 eV, where that polarisation's ε₁ rises through zero and ε₂, with the free electrons' part, is 0.51. By axis, the lowest plasmons are: 4.77 eV across c and none under 8 eV along c.", "Up to 8 eV, the mean ε₂ of the transitions between bands has local peaks of 8.3 at 2.4 eV and 3.6 at 5.5 eV. For light polarised across c, the ε₂ of the transitions between bands first reaches 1 at 2.07 eV. It stays under 1 from the plasmon up to 5.22 eV, which is a clear window of 0.45 eV.", "At 633 nm, by axis, ε is −8.5 + 0.90i across c and 3.1 + 0.28i along c. Depending on the polarisation, it reflects 94% across c and 8% along c, a contrast of 86 points.", "Between 0.5 and 5 eV, a small sphere of it in water absorbs with its most prominent peak at 3.74 eV, where its cross-section for each volume is 183 μm² per μm³ and ε is −3.2 + 1.4i for the polarisation that absorbs most. The sphere's plasmon needs ε₁ near −3.5 and a small ε₂.", "From 2.44 eV to 4.59 eV the crystal is hyperbolic: ε₁ is negative for one polarisation and positive for another, and in both larger in size than ε₂. The loss matters least at 3.28 eV, where ε is −4.9 + 2.0i across c and 3.2 + 0.12i along c. Its lower end is set by the negative ε₁, and just beyond it ε is −9.9 + 11i across c. Its upper end is set by the negative ε₁, and just beyond it ε is −0.57 + 0.59i across c. The next widest such range is from 0.30 to 2.11 eV.", "The remaining notes are on the crystal's structure and ground state.", "The magnetic order is undecided, since the lowest states are too close to rank with confidence.", "The crystal comes out as a metal with its U, which suits insulators: a U favours moments, and an order of charges or orbitals that would open a gap can be missed."]}, "run_times": {"this_property": ["r²SCAN+U+rVV10 single point with independent-particle optics (4 atoms, 6,272 k-points, 54 bands, k·p interpolation between the k-points, spin-polarised): 90 s on 16 vCPUs (AMD EPYC)."]}}